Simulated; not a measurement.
{"formula": "Na5TbMo4O16", "space_group": "I4_1/a", "property": "Bader charges", "method": {"name": "r²SCAN, with Bader's analysis of the density", "program": "our DFT code", "known_error": "In our tests on ten compounds of lanthanides with 4f in the core, our DFT code's charge on the lanthanide was 0.03 to 0.08 e higher than VASP's, and no other element's differed by more."}, "notes": ["Sites are numbered by element in the order of the structure's list, and are given only where an element's atoms differ by 0.05 e or more.", "A Bader charge is not an oxidation state: in a salt it's usually smaller, and in an alloy it also counts how the atoms share the space.", "Our own script averages the atoms' charges, and gives any maximum of the density on a bond between two like atoms of a non-metal or metalloid to those atoms.", "The remaining notes are on the crystal's structure and ground state.", "Tb is calculated as trivalent, with its 4f electrons held in the core, so their moment and levels are left out. Its PAW file is pslibrary's, regenerated with an added f projector that was set by agreement with VASP.", "Tb's filled 4f level can really lie above the anions' bands, and narrow the gap greatly.", "The gap in r²SCAN is usually too narrow, unless a real 4f level lies inside it."], "values": {"mean_charges_e": {"Na": 0.9, "Tb": 2.3, "Mo": 2.73, "O": -1.11}, "charges_of_unlike_sites_e": {"O1": -1.1, "O2": -1.12, "O3": -1.15, "O4": -1.06}, "mean_basin_volumes_Å3": {"Na": 8.9, "Tb": 13.3, "Mo": 10.3, "O": 16.7}}, "structure": {"origin_choice": 2, "cell": {"a": 11.396, "c": 11.337}, "sites": [["Na", "4a", 0, 0.25, 0.125], ["Na", "16f", 0.1209, 0.0458, 0.8436], ["Tb", "4b", 0, 0.25, 0.625], ["Mo", "16f", 0.0937, 0.0682, 0.3623], ["O", "16f", 0.0302, 0.3981, 0.275], ["O", "16f", 0.0611, 0.363, 0.7897], ["O", "16f", 0.0829, 0.4299, 0.5614], ["O", "16f", 0.1803, 0.4655, 0.9809]], "relaxed_in": "r²SCAN", "starting_structure": "a measured one from the Crystallography Open Database"}, "ground_state": {"method": "r²SCAN", "program": "our DFT code", "energy_above_hull_meV_per_atom": 0, "magnetic_order_without_4f_moments": "none"}, "run_times": {"this_property": ["Our DFT code, r²SCAN single point with Bader charges (52 atoms, 4×4×4 k-mesh): 29 s on 16 vCPUs (AMD EPYC)."]}}